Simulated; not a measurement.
{"formula": "WC", "space_group": "P-6m2", "property": "relaxed structure and ground state", "method": {"name": "r²SCAN+D4", "program": "dft", "in_general": "The crystal is relaxed with density functional theory in a plane-wave PAW code, using r²SCAN+D4, with spin. That is r²SCAN, a meta-GGA functional, with the D4 correction for dispersion forces. DFT starts from a learned potential's guess (PET-MAD or PET-OMat) where that lies near the starting structure, and from the starting structure too where the guess goes far. A few collinear magnetic orders are tried wherever a moment survives, and the relaxation keeps the starting symmetry unless such an order lowers it. All this is at 0 K, for perfectly ordered crystals, without zero-point energy, spin–orbit coupling or a Hubbard U. D4 adds an attraction between pairs of atoms, whose strength goes by their elements, their numbers of neighbours and their estimated charges, and a term for triples. For many elements the pairs' strength can change abruptly with the number of neighbours, which put steps of up to 40 meV per atom in the energies of their measured crystals as we scaled the cells. Such steps turned up with Be, Na, Mg, K, Ca, Cr, Mn, Fe, Co, Ni, Rb, Sr, Tc, Ru, Pd, In, Sn, Cs, Ba, Eu, Re, Os, Tl and Pb, though seldom with some of them. Smaller ones, of up to about 7 meV per atom, also turned up with some of the other elements, most often Mo and W."}, "structure": {"cell": {"a": 2.907, "c": 2.831}, "sites": [["W", "1a", 0, 0, 0], ["C", "1d", "1/3", "2/3", 0.5]], "relaxed_in": "r²SCAN+D4", "starting_structure": "a measured one from the Crystallography Open Database", "before_relaxation": {"space_group": "P-6m2", "cell": {"a": 2.906, "c": 2.838}, "sites": [["W", "1a", 0, 0, 0], ["C", "1d", "1/3", "2/3", 0.5]]}}, "values": {"volume_Å3_per_atom": 10.36, "density_g_per_cm3": 15.7, "formation_energy_eV_per_atom": -0.194, "band_gap_eV": 0.0, "magnetic_order": "none"}, "measured": ["Measured at 300 K: a = 2.906 Å and c = 2.838 Å (Litasov et al., Journal of Applied Physics, 2010; COD 1501516). The relaxed volume is 0.2% smaller."], "notes_on_the_results": {"notes": ["Relaxed WC: space group P-6m2, 2 atoms in the primitive cell, 10.36 Å³ per atom, 15.70 g/cm³", "Neighbours: W has 6 C at 2.20 Å and 8 W (2 at 2.83 and 6 at 2.91 Å) [WC₆ trigonal prism]. C has 6 W at 2.20 Å.", "Formation energy: −0.194 eV per atom, from bcc W (space group Im-3m) and graphite (space group P6_3/mmc).", "Magnetism: no moments. No lower state came from starting with parallel spins.", "Band gap (r²SCAN+D4): none, so it is a metal. Its electrons could fill whole bands, but these overlap the next by at least 1.35 eV. The density of states at the Fermi level, averaged over about 0.1 eV, is 0.14 per eV per atom."]}, "run_times": {"this_calculation": ["r²SCAN+D4 single point, 4 runs (2 atoms): from 6 s (15×15×15 k-mesh, light settings) to 26 s (15×15×15 k-mesh, spin-polarised, light settings) on 4 vCPUs (Intel Xeon), summing to 54 s.", "r²SCAN+D4 relaxation, 2 runs (2 atoms): 62 s (5,202 k-points, 6 steps) and 84 s (23×23×23 k-mesh, 4 steps) on 4 vCPUs (Intel Xeon).", "r²SCAN+D4 single point with band energies (2 atoms, 14×14×14 k-mesh, bands at 696 k-points): 17 s on 4 vCPUs (Intel Xeon).", "Together these used 14 vCPU-minutes."]}}